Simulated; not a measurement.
{"formula": "AgCdCl6", "space_group": "P-1", "property": "refractive index and optical absorption", "method": {"name": "r²SCAN+rVV10 by independent particles, moved to HSE06's gap, without excitons, local fields, phonons or spin–orbit coupling", "program": "dft", "known_error": "We have no test on magnets, and in our tests on 54 other crystals with direct gaps over 1.2 eV, it missed the refractive index measured below the gap by 3% on average."}, "notes": ["The onsets share the error of HSE06's gap. We have no test on such magnets, and in our tests on 44 magnetic insulators of 3d metals HSE06 missed the measured gap by 0.7 eV on average.", "The remaining notes are on the crystal's structure and ground state.", "Without a U, the gap in r²SCAN+rVV10 of a compound with moments on an open d shell can be several times too narrow.", "r²SCAN+rVV10 can choose the wrong magnetic order, or give one to a crystal that really has none."], "caution": "Some of these results are doubtful; see the notes after them.", "values": {"refractive_index_at_long_wavelengths": 2.01, "electronic_permittivity": 4.03, "refractive_index_at_589_nm": 1.52, "refractive_index_at_589_nm_by_polarisation": {"at 12° from c": 0.96, "at 48° from a": 1.8, "at 43° from a": 1.84}, "birefringence_at_long_wavelengths": 0.478, "birefringence_at_589_nm": 0.881, "abbe_number": null, "onset_of_direct_absorption_at_1_per_μm_eV": 1.57, "onset_above_band_gap_eV": 0.03, "onset_of_direct_absorption_at_10_per_μm_eV": 1.6, "direct_absorption_at_589_nm_per_μm": 14, "efficiency_of_an_ideal_solar_cell_0.5_μm_thick_by_direct_absorption_percent": 28.9}, "structure": {"cell": {"a": 3.887, "b": 6.517, "c": 8.807, "alpha": 103.73, "beta": 90.56, "gamma": 93.42}, "sites": [["Ag", "1a", 0, 0, 0], ["Cd", "1e", 0.5, 0.5, 0], ["Cl", "2i", 0.0033, 0.6316, 0.8389], ["Cl", "2i", 0.4143, 0.1204, 0.8248], ["Cl", "2i", 0.4543, 0.3569, 0.5199]], "relaxed_in": "r²SCAN+rVV10", "starting_structure": "a calculated one from the Alexandria database"}, "ground_state": {"method": "r²SCAN+rVV10", "program": "dft", "energy_above_hull_meV_per_atom": 36, "magnetic_order": "antiferromagnetic"}, "notes_on_the_results": {"notes": ["Every transition is moved up by 0.93 eV, which makes the least direct gap 1.57 eV, as in HSE06. The band gap in HSE06 is 1.55 eV, and without phonons nothing is absorbed between the two.", "The transition across r²SCAN+rVV10's least direct gap is weak: its Kane energy 2|p|²/m is 0.04 eV, as a mean over polarisations. No transition at that point up to 3.0 eV higher has a mean Kane energy of 1 eV. But absorption is strong just above that gap, so the transition across the least direct gap doesn't describe the edge.", "The polarisations' onsets lie close together: their spread, from where one reaches 1 per μm to where all do, is 0.02 eV.", "Up to 9 eV, the mean ε₂, smoothed by 0.1 eV, has peaks of 2.6 at 2.0 eV, 2.6 at 3.3 eV, 2.0 at 4.1 eV and 2.6 at 7.7 eV.", "Light of 589 nm lies above the direct gap, so the index there is the real part of a complex one, which we haven't tested and which can change fast with the wavelength. The mean index doesn't rise from 656 nm to 486, where it is 2.40 and 1.69, so it has no Abbe number.", "Sunlight (AM1.5G) offers 27.4 mA/cm² above the band gap of 1.55 eV, of which a film 500 nm thick on a mirror, with no reflection at its front, absorbs 25.2. With only the radiative loss of a perfect absorber with that gap, a film's efficiency would be 28.9%. That is as uncertain as the absorption near the edge.", "The shift exceeds the gap that it corrects, so the strength of the absorption near the edge is uncertain. Where that absorption is strong, the index is uncertain too, even at long wavelengths. In a magnet one shift for all transitions is crude, and those within an ion's own shell, which colour many such crystals, are missing. Local fields would lower the index and the absorption most for light polarised perpendicular to its layers. In our tests on four layered semiconductors, that index less the one within the layers was 0.2 to 0.6 too high, so a large birefringence may be half the real one, and a small one many times too small or of the wrong sign."]}, "run_times": {"this_property": ["HSE06 single point with band energies (16 atoms, 24 k-points, bands at 4 k-points, spin-polarised): 36 s on 32 vCPUs (AMD EPYC).", "r²SCAN+rVV10 single point with independent-particle optics (16 atoms, 96 k-points, 24-point k-mesh for the optics, 159 bands, k·p interpolation between the k-points, spin-polarised): 67 s on 16 vCPUs (Intel Xeon).", "r²SCAN+rVV10 single point with independent-particle optics (16 atoms, 96 k-points, 1 k-point for the optics, 25 empty bands, spin-polarised): 97 s on 16 vCPUs (Intel Xeon).", "Together these used 63 vCPU-minutes."]}}